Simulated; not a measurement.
{"formula": "Ba3Pd3Sn", "space_group": "Cmcm", "property": "electric field gradients and quadrupole couplings", "method": {"name": "r²SCAN", "program": "our DFT code", "known_error": "In our tests on 74 crystals, 83 quadrupole couplings of various elements lay typically 10% from the measured ones, and within 25% four times in five, though small ones can be far off."}, "notes": ["The gradients are for atoms at rest. Vzz is the tensor's principal value of largest size. A coupling is the size of eQVzz/h, for the isotope's tabulated quadrupole moment Q (Stone, IAEA, INDC(NDS)-0833, 2021). A site's number counts its element's sites in the structure's order.", "Spin–orbit coupling is left out, which can move the gradients at and beside Sn. In our tests it moved some heavy elements' by next to nothing, and Bi's in Bi₂Se₃ by over half."], "caution": "Some of these results are doubtful; see the notes after them.", "structure": {"cell": {"a": 4.619, "b": 11.719, "c": 15.063}, "sites": [["Ba", "4c", 0, 0.0019, 0.25], ["Ba", "8f", 0, 0.2804, 0.6033], ["Pd", "4c", 0, 0.3135, 0.25], ["Pd", "8f", 0, 0.433, 0.087], ["Sn", "4a", 0, 0, 0]], "relaxed_in": "r²SCAN", "starting_structure": "a calculated one from the Alexandria database"}, "values": {"sites": {"Ba1": {"Vzz_1e21_V_per_m2": -8.25, "asymmetry": 0.61, "Vzz_axis": "along c", "isotope": "137Ba", "quadrupole_coupling_size_MHz": 47.1, "highest_NQR_line_MHz": 25.0}, "Ba2": {"Vzz_1e21_V_per_m2": 13.6, "asymmetry": 0.59, "Vzz_axis": "at 73° to its shortest bond (to Pd)", "isotope": "137Ba", "quadrupole_coupling_size_MHz": 77.4, "highest_NQR_line_MHz": 40.9}, "Pd1": {"Vzz_1e21_V_per_m2": -10.3, "asymmetry": 0.83, "isotope": "105Pd", "quadrupole_coupling_size_MHz": 165, "highest_NQR_line_MHz": 44.9}, "Pd2": {"Vzz_1e21_V_per_m2": 8.93, "asymmetry": 0.29, "isotope": "105Pd", "quadrupole_coupling_size_MHz": 142, "highest_NQR_line_MHz": 42.0}, "Sn": {"Vzz_1e21_V_per_m2": -7.28, "asymmetry": 0.52}}}, "ground_state": {"method": "r²SCAN", "program": "our DFT code", "energy_above_hull_meV_per_atom": 65, "magnetic_order": "none"}, "notes_on_the_results": {"notes": ["The gradient at Pd1 and Pd2 is what is left of large parts that cancel. In our repeats of gradients over 0.3 × 10²¹ V/m² that passed our other checks, our DFT code's and VASP's sizes differed by over a quarter at 3 of 36 sites of Pd and 12 of 55 of Pt.", "At Pd1, Pd2 and Sn, a coarser mesh of k-points may change the gradient by up to a quarter, or by 0.04 × 10²¹ V/m² where it is small.", "Where the asymmetry is near 1, Vzz's sign and axis say little."]}, "run_times": {"this_property": ["Our DFT code, r²SCAN single point with electric field gradients, 2 runs (14 atoms): 21 s (288 k-points) and 26 s (480 k-points) on 16 vCPUs (AMD EPYC)."]}}